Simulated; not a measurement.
{"formula": "CaLaGaO4", "space_group": "Pnma", "property": "orbital make-up of the electronic states", "method": {"name": "r²SCAN, with Löwdin's projections of the states", "program": "our DFT code", "known_error": "In our tests on 61 crystals, our DFT code and VASP agreed within 0.05 eV on a centre and 1 point on a share nine times in ten, but another choice of orbitals often changes a share by 10 to 60% of itself, and typically moves a centre by 0.1 eV, or by 0.3 for an early metal's d and 0.7 for a metal's p."}, "notes": ["Our DFT code projects the states on free atoms' orbitals, made orthogonal by Löwdin's method, and our own script averages over energy, so counts and shares are approximate.", "A shell's centre is the mean energy of the middle 80% of its filled states, over all its element's atoms, and its marks are the means around their 10% and 90% points. Its count includes its share of the bonds, so a formally empty shell has one too.", "What a shell has below the lowest energy that is counted, as in the 2s bands of N, O and F, is left out, so its count can be short.", "Energies are from the valence-band top, and states are counted down to −12 eV, or −17 for Ga 4s. A shell may have gaps between its marks, so its centre is a mean and needn't be a level. Weight in a distant band can pull a mark far out, and the centre too.", "The shares of the highest filled and the lowest empty state are means over any states that are degenerate with them. Those within 0.3 eV can differ, since a flatter band nearby can outweigh that state.", "The empty d shell of Ca is projected on for the shares, and not for the counts.", "The d shells of Ca and La are wide enough to take in part of the neighbours' states, so their weight in the filled states can be too high.", "The f shell of La is empty in the free atom, so its count is mixed in from other states, and its weight in the filled states depends much on the projection.", "r²SCAN puts the empty f levels of La too low, so their share of the lowest empty states can be too high.", "The remaining notes are on the crystal's structure and ground state.", "A measured crystal that otherwise matches it is reported with a distortion to a lower symmetry, which the calculated one lacks.", "The gap in r²SCAN is typically 20 to 30% too narrow, by our tests."], "caution": "Some of these results are doubtful; see the notes after them.", "values": {"filled_shells": {"La 5d": {"electrons_per_atom": 1.1, "centre_eV": -1.82, "lower_mark_eV": -3.5, "upper_mark_eV": -0.7}, "La 4f": {"electrons_per_atom": 0.2, "centre_eV": -0.9, "lower_mark_eV": -2.8, "upper_mark_eV": -0.2}, "Ga 4s": {"electrons_per_atom": 0.5, "centre_eV": -4.55, "lower_mark_eV": -9.7, "upper_mark_eV": -4.2}, "Ga 4p": {"electrons_per_atom": 0.8, "centre_eV": -2.45, "lower_mark_eV": -3.1, "upper_mark_eV": -1.7}, "O 2p": {"electrons_per_atom": 5.0, "centre_eV": -1.27, "lower_mark_eV": -3.2, "upper_mark_eV": -0.3}}, "shares_within_0.3_eV_of_the_valence_band_top_percent": {"O 2p": 91, "La 4f": 2, "Ca 3d": 1, "La 5d": 1, "the rest": 5}, "shares_within_0.3_eV_of_the_conduction_band_bottom_percent": {"Ga 4s": 9, "O 2p": 8, "La 5d": 7, "Ca 3d": 5, "La 4f": 4, "Ga 4p": 1, "the rest": 66}, "shares_of_the_highest_filled_state_percent": {"O 2p": 96, "the rest": 3}, "shares_of_the_lowest_empty_state_percent": {"Ga 4s": 9, "La 5d": 6, "O 2p": 6, "Ca 3d": 5, "La 4f": 3, "Ga 4p": 1, "the rest": 71}}, "structure": {"cell": {"a": 11.805, "b": 6.864, "c": 5.343}, "sites": [["Ca", "4a", 0, 0, 0], ["La", "4c", 0.2201, 0.25, 0.4874], ["Ga", "4c", 0.4107, 0.25, 0.9315], ["O", "4c", 0.0521, 0.25, 0.7263], ["O", "4c", 0.4098, 0.25, 0.271], ["O", "8d", 0.1611, 0.54, 0.2704]], "relaxed_in": "r²SCAN", "starting_structure": "a measured one from the Crystallography Open Database"}, "ground_state": {"method": "r²SCAN", "program": "our DFT code", "energy_above_hull_meV_per_atom": 0, "magnetic_order": "none"}, "notes_on_the_results": {"notes": ["The rest of the states lies in shells that aren't named, such as most elements' outer s, or in no orbital, as between the atoms. At the conduction-band bottom it is so large that the named shells are a poor description. Most metals' empty p shells aren't projected on, so their neighbours' counts and shares take in part of that weight.", "The remaining notes are on the crystal's structure and ground state.", "The crystal's relaxation began in space group Pna2_1 with 28 atoms in the primitive cell, and ended within 0.03 Å of the higher symmetry of space group Pnma.", "Learned potentials relaxed some other structures of this formula and put them higher, and DFT didn't calculate them, so one may still be lower."]}, "run_times": {"this_property": ["Our DFT code, r²SCAN single point with density of states, 2 runs (28 atoms, 60 k-points, 440-point k-mesh for the density of states): 37 to 78 s each on 16 vCPUs.", "Of these, the runs added for the analysis of the shells used 9.9 vCPU-minutes.", "Of these, the runs added for the analysis of the band edges used 21 vCPU-minutes."]}}